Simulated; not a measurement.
{"reaction": "Ta(NEt2)5 + H2S → Ta(NEt2)4(SH) + HNEt2", "what": "Exchange of NEt2 in pentakis(diethylamido)tantalum with H2S, in the gas", "ligands": {"NEt2": "diethylamido", "SH": "sulfanyl"}, "about": "Each species is calculated as one uncharged molecule in vacuum, in its lowest form found, whatever its form in a real solid, liquid or vapour. Molecules are chosen to fill series, and some have never been made.", "series": ["Exchange of X in TaX5 with H2S, in the gas", "Exchange of NEt2 in Ta(NEt2)5 with a co-reactant, in the gas"], "method": {"program": "The DFT code, in Gaussian basis sets, with all electrons and scalar relativity (X2C).", "structures": "Shapes, conformers and spins were searched with the learned potential OrbMol-v2. The lowest few of each spin were then relaxed in PBE0-D3(BJ), which also gave the harmonic vibrations. That used x2c-TZVPPall on C and H, and the energies' basis on other atoms.", "energies": "Single points on those structures, each with a search for lower electronic states, in x2c-TZVPPall (quadruple zeta from K on) with added diffuse functions, and with no counterpoise correction. Open shells are unrestricted, and so is a singlet where that lowers it. Each species has the spin that is lowest in ωB97M-V, which is the main method. ωB97M(2) is a double hybrid.", "thermal_terms": "An ideal gas at 1 bar, of rigid rotors with PBE0-D3(BJ)'s unscaled harmonic vibrations. The entropy of modes under about 100 cm⁻¹ is damped by Grimme's formula. Only one conformer counts, so entropies and free energies of floppy molecules are rough. All the methods share these terms, and the spin–orbit shift.", "charges_and_bond_orders": "Intrinsic charges and spin populations come from the DFT code's own form of intrinsic atomic orbitals, and bond orders are Wiberg–Mayer indices in similar orbitals.", "spin_orbit_coupling": "Its shift is that of self-consistent two-component PBE0, in a triple-zeta basis with spin–orbit core potentials on heavy atoms. A light degenerate radical has its first-order lowering instead, and a free F, Cl or Br atom has its hydride's shift plus that lowering (an atom's from the DFT code's built-in PBE atom)."}, "check_against_measurements": "This reaction counts as unchecked, as the check had too few cases like it. On 30 measured exchange enthalpies (nearly all the mean, per ligand, of replacing all of a centre's halides, methyls or hydrides with HF or water), ωB97M-V is off by a mean of 5 kJ/mol (11%), and passes the marks that were set beforehand.", "check_of_the_search": "Of 139 random reactions that were searched again, with 2.5 times the effort and other random starts, 0 of 263 species and 2 of 32 saddles came out over 4 kJ/mol lower. The largest fall in a barrier was 41 kJ/mol (13%). The reaction enthalpies moved by a mean of 0.1 kJ/mol (0.04%). That leaves out 1 whose repeat hadn't ended.", "products_less_reactants": {"enthalpy_at_298_K_kJ_per_mol": {"ωB97M-V": -45.0, "PBE0-D3(BJ)": -60.7, "r²SCAN-D4": -55.2, "ωB97M(2)": -48.2}, "agreement": "The 4 values agree on its sign. They span 16 kJ/mol, or 35% of ωB97M-V's.", "its_parts_kJ_per_mol": {"ωB97M-V electronic energy": -54.2, "spin–orbit shift": -0.2, "PBE0-D3(BJ) zero-point energy": 10.5, "heating to 298 K": -1.2}, "PBE0-D3(BJ)_entropy_at_298_K_J_per_mol_K": 55, "ωB97M-V_Gibbs_energy_at_1_bar_kJ_per_mol": {"298 K": -61, "500 K": -71, "700 K": -81}, "D3(BJ)_dispersion's_part_of_PBE0's_value_kJ_per_mol": 25.2}, "barrier": {"path": "One step, in the reactant's spin, in which one molecule of the co-reactant binds to the centre, and passes a hydrogen to the leaving ligand's donor atom. No other mechanism was searched, and one may be faster. Any complex of the two reactants isn't calculated here. Where a Lewis acid meets a base such as NH3 or H2O, the barrier from their complex can be higher by 100 kJ/mol or more.", "search": "It's the lowest found in 48 tries with the learned potential OrbMol-v2, refined in PBE0-D3(BJ). Only the potential's own saddle, which lies close by, was followed downhill to both sides.", "check_against_measurements": "This kind of step is unchecked, as the check had no such case. A check on 9 measured activation energies (of β-hydride elimination from alkyls of B, Al and Ga, and of the decay of SiH4, Si2H6 and GeH4) missed its marks, as only 5 gave a saddle in PBE0. With ωB97M-V added for such saddles, 9 of the same cases give one, and ωB97M-V is off by a mean of 10 kJ/mol (6.3%), and most on Si2H6, whose saddle lies under its products. Its changes between like molecules are 83% off, and too few are clear for a verdict.", "from_the_separate_reactants_to_the_saddle_without_tunnelling": {"enthalpy_at_298_K_kJ_per_mol": {"ωB97M-V": 36.4, "PBE0-D3(BJ)": 24.4, "r²SCAN-D4": 23.8, "ωB97M(2)": 30.9}, "agreement": "The 4 values agree on its sign. They span 13 kJ/mol, or 35% of ωB97M-V's.", "its_parts_kJ_per_mol": {"ωB97M-V electronic energy": 33.9, "spin–orbit shift": 0.4, "PBE0-D3(BJ) zero-point energy": 7.4, "heating to 298 K": -5.3}, "PBE0-D3(BJ)_entropy_at_298_K_J_per_mol_K": -178, "ωB97M-V_Gibbs_energy_at_1_bar_kJ_per_mol": {"298 K": 89, "500 K": 125, "700 K": 160}, "D3(BJ)_dispersion's_part_of_PBE0's_value_kJ_per_mol": -26.9}, "saddle_in_PBE0-D3(BJ)": {"imaginary_wavenumber_cm⁻¹": 546, "breaking": [{"bond": "S–H", "length_Å": 1.501, "order": 0.65}, {"bond": "Ta–N", "length_Å": 2.187, "order": 0.56}], "forming": [{"bond": "N–H", "length_Å": 1.555, "order": 0.25}, {"bond": "Ta–S", "length_Å": 3.033, "order": 0.19}], "moving_hydrogen's_intrinsic_charge_e": 0.16, "centre's_intrinsic_charge_e": 1.53, "atoms_Å": "Ta 0.000 0.000 0.000; C 0.058 -2.265 3.212; C 0.921 -2.032 1.983; N 0.173 -1.906 0.737; C -0.298 -3.202 0.293; C 0.767 -4.121 -0.293; H 0.684 -2.351 4.103; H -0.533 -3.180 3.137; H -0.626 -1.429 3.355; H 1.507 -1.129 2.141; H 1.659 -2.842 1.903; H -0.773 -3.727 1.132; H -1.092 -3.063 -0.438; H 0.317 -5.068 -0.600; H 1.549 -4.353 0.433; H 1.249 -3.673 -1.164; C -4.100 1.085 -0.624; C -3.039 0.190 -1.244; N -2.119 -0.450 -0.301; C -2.841 -1.267 0.671; C -3.792 -2.304 0.090; H -4.787 0.530 0.017; H -4.694 1.546 -1.416; H -3.662 1.889 -0.030; H -3.548 -0.574 -1.846; H -2.441 0.766 -1.945; H -3.414 -0.615 1.347; H -2.104 -1.761 1.300; H -4.162 -2.951 0.887; H -4.660 -1.852 -0.394; H -3.292 -2.933 -0.649; C 4.066 -1.041 0.729; C 2.936 -1.070 -0.293; N 2.020 0.058 -0.226; C 2.721 1.328 -0.396; C 3.684 1.413 -1.573; H 3.680 -0.972 1.747; H 4.651 -1.960 0.655; H 4.749 -0.204 0.574; H 2.355 -1.977 -0.161; H 3.373 -1.133 -1.298; H 1.970 2.110 -0.491; H 3.283 1.561 0.520; H 4.025 2.445 -1.684; H 3.204 1.116 -2.505; H 4.569 0.790 -1.437; C -0.220 3.942 -0.894; C -1.004 2.650 -1.064; N -0.192 1.487 -1.383; C 0.447 1.593 -2.682; C -0.492 1.753 -3.870; H -0.894 4.753 -0.612; H 0.532 3.840 -0.110; H 0.287 4.240 -1.813; H -1.779 2.810 -1.826; H -1.547 2.457 -0.141; H 1.149 2.438 -2.683; H 1.049 0.699 -2.830; H -1.055 2.687 -3.832; H 0.088 1.760 -4.795; H -1.202 0.926 -3.929; C 1.235 2.823 2.805; C 1.000 1.341 2.568; N -0.123 1.031 1.694; C -1.386 1.595 2.158; C -1.804 1.199 3.564; H 0.405 3.302 3.327; H 1.390 3.347 1.860; H 2.129 2.958 3.417; H 0.866 0.840 3.536; H 1.896 0.912 2.124; H -2.167 1.279 1.469; H -1.345 2.691 2.097; H -2.757 1.675 3.803; H -1.083 1.513 4.320; H -1.938 0.121 3.647; S -0.485 -1.485 -2.600; H -1.410 -1.229 -1.445; H -0.241 -2.762 -2.290"}}, "rates": {"method": "Transition-state theory for this one path, with no tunnelling or recrossing, for a free precursor molecule in 100 Pa of the co-reactant. It's capped where the step or its reverse would outrun the collisions of hard spheres 5 Å across. Where the two bind by over about 90 kJ/mol, most of the precursor can be held as their complex, and reacts more slowly than this. It's the forward rate alone, in the high-pressure limit, so a small molecule at a reactor's pressure can be far slower, and a surface far faster. The rates aren't checked against measurements, and an error of 10 kJ/mol changes one 8-fold at 300 °C. The methods share their entropies, whose error can be tenfold too, and isn't in the spread.", "200 °C": {"log10_of_the_rate_per_s": {"ωB97M-V": -3.3, "PBE0-D3(BJ)": -2.0, "r²SCAN-D4": -1.9, "ωB97M(2)": -2.7}, "spread_across_methods_in_powers_of_ten": 1.4, "in_ωB97M-V": {"set_by": "the saddle", "ΔH_kJ_per_mol": 37, "log10_of_the_prefactor_of_exp(−ΔH/RT)_per_s": 0.8}}, "300 °C": {"log10_of_the_rate_per_s": {"ωB97M-V": -2.5, "PBE0-D3(BJ)": -1.4, "r²SCAN-D4": -1.3, "ωB97M(2)": -2.0}, "spread_across_methods_in_powers_of_ten": 1.2, "in_ωB97M-V": {"set_by": "the saddle", "ΔH_kJ_per_mol": 38, "log10_of_the_prefactor_of_exp(−ΔH/RT)_per_s": 0.9}}, "400 °C": {"log10_of_the_rate_per_s": {"ωB97M-V": -1.9, "PBE0-D3(BJ)": -1.0, "r²SCAN-D4": -0.9, "ωB97M(2)": -1.5}, "spread_across_methods_in_powers_of_ten": 1.0, "in_ωB97M-V": {"set_by": "the saddle", "ΔH_kJ_per_mol": 38, "log10_of_the_prefactor_of_exp(−ΔH/RT)_per_s": 1.1}}}, "species": [{"species": "Ta(NEt2)5", "name": "pentakis(diethylamido)tantalum", "formula": "C20H50N5Ta", "spin": "singlet", "starts_relaxed": {"by the learned potential": 104, "by DFT, until clearly higher": 1}, "in_PBE0-D3(BJ)": {"bonds_to_the_centre": [{"ligand": "NEt2", "count": 2, "distances_Å": {"Ta–N": 2.021}, "bond_order": 0.91, "relaxed_force_constant_N_per_m": 277, "ligand's_intrinsic_charge_e": -0.3}, {"ligand": "NEt2", "count": 2, "distances_Å": {"Ta–N": 2.065}, "bond_order": 0.84, "relaxed_force_constant_N_per_m": 247, "ligand's_intrinsic_charge_e": -0.35}, {"ligand": "NEt2", "count": 1, "distances_Å": {"Ta–N": 1.985}, "bond_order": 1.05, "relaxed_force_constant_N_per_m": 346, "ligand's_intrinsic_charge_e": -0.24}], "angles_degrees": {"N–Ta–N": [86, 87, 91, 96, 97, 110, 112, 138, 166]}, "centre's_charge_e": {"intrinsic": 1.52, "Bader": 2.69}, "dipole_moment_D": 0.42, "highest_filled_level_eV": -5.27, "orbital_gap_eV": 5.03, "zero_point_energy_kJ_per_mol": 1830.6, "entropy_at_298_K_J_per_mol_K": 889, "strongest_harmonic_infrared_bands_[cm⁻¹,km/mol]": [[1043, 267], [2983, 158], [3046, 179], [3118, 217], [3128, 159]], "atoms_Å": "Ta 0.000 0.000 0.000; C -0.131 -3.186 2.614; C 0.780 -2.301 1.774; N 0.247 -1.950 0.473; C 0.150 -3.079 -0.417; C -0.095 -2.668 -1.854; H 0.336 -3.397 3.578; H -0.325 -4.142 2.125; H -1.091 -2.702 2.798; H 0.986 -1.383 2.333; H 1.751 -2.810 1.658; H 1.082 -3.667 -0.366; H -0.646 -3.768 -0.103; H -1.034 -2.119 -1.949; H -0.151 -3.542 -2.504; H 0.717 -2.034 -2.221; C -4.171 0.694 -1.080; C -2.917 -0.132 -1.337; N -2.036 -0.282 -0.200; C -2.697 -0.898 0.938; C -3.309 -2.267 0.681; H -4.846 0.212 -0.370; H -4.723 0.837 -2.011; H -3.918 1.681 -0.684; H -3.230 -1.116 -1.718; H -2.344 0.325 -2.142; H -3.479 -0.231 1.332; H -1.968 -0.992 1.745; H -3.689 -2.691 1.613; H -4.143 -2.219 -0.022; H -2.564 -2.953 0.276; C 4.023 -1.005 0.868; C 3.010 -1.033 -0.270; N 2.056 0.058 -0.254; C 2.713 1.350 -0.416; C 3.742 1.470 -1.534; H 3.519 -1.016 1.837; H 4.674 -1.880 0.817; H 4.659 -0.119 0.832; H 2.460 -1.969 -0.229; H 3.560 -1.049 -1.222; H 1.937 2.098 -0.578; H 3.210 1.637 0.523; H 4.053 2.513 -1.625; H 3.335 1.157 -2.496; H 4.640 0.880 -1.341; C -0.168 3.625 -1.394; C -0.956 2.345 -1.634; N -0.138 1.144 -1.649; C 0.549 0.931 -2.905; C -0.336 0.440 -4.043; H -0.824 4.496 -1.467; H 0.277 3.618 -0.398; H 0.634 3.751 -2.124; H -1.517 2.439 -2.573; H -1.710 2.247 -0.851; H 1.048 1.858 -3.222; H 1.344 0.204 -2.735; H -1.151 1.135 -4.255; H 0.250 0.335 -4.959; H -0.775 -0.530 -3.806; C 1.466 2.788 2.692; C 1.038 1.339 2.521; N -0.092 1.145 1.619; C -1.276 1.904 2.011; C -1.763 1.618 3.423; H 0.708 3.389 3.196; H 1.675 3.246 1.724; H 2.376 2.834 3.293; H 0.804 0.914 3.506; H 1.877 0.764 2.131; H -2.070 1.667 1.305; H -1.081 2.979 1.909; H -2.708 2.137 3.597; H -1.058 1.956 4.184; H -1.932 0.550 3.567"}}, {"species": "H2S", "name": "hydrogen sulfide", "formula": "H2S", "smiles": "S", "spin": "singlet"}, {"species": "Ta(NEt2)4(SH)", "name": "tetrakis(diethylamido)(sulfanyl)tantalum", "formula": "C16H41N4STa", "spin": "singlet", "starts_relaxed": {"by the learned potential": 64, "by DFT, until clearly higher": 3}, "in_PBE0-D3(BJ)": {"bonds_to_the_centre": [{"ligand": "NEt2", "count": 2, "distances_Å": {"Ta–N": 1.998}, "bond_order": 1.02, "relaxed_force_constant_N_per_m": 295, "ligand's_intrinsic_charge_e": -0.24}, {"ligand": "NEt2", "count": 1, "distances_Å": {"Ta–N": 1.966}, "bond_order": 1.09, "relaxed_force_constant_N_per_m": 362, "ligand's_intrinsic_charge_e": -0.21}, {"ligand": "NEt2", "count": 1, "distances_Å": {"Ta–N": 2.027}, "bond_order": 0.91, "relaxed_force_constant_N_per_m": 281, "ligand's_intrinsic_charge_e": -0.29}, {"ligand": "SH", "count": 1, "distances_Å": {"Ta–S": 2.514}, "bond_order": 0.73, "relaxed_force_constant_N_per_m": 123, "ligand's_intrinsic_charge_e": -0.45}], "angles_degrees": {"N–Ta–N": [88, 94, 96, 110, 111, 139], "N–Ta–S": [80, 85, 101, 163]}, "centre's_charge_e": {"intrinsic": 1.43, "Bader": 2.62}, "dipole_moment_D": 3.08, "highest_filled_level_eV": -5.48, "orbital_gap_eV": 4.76, "zero_point_energy_kJ_per_mol": 1488.5, "entropy_at_298_K_J_per_mol_K": 816, "strongest_harmonic_infrared_bands_[cm⁻¹,km/mol]": [[1040, 178], [1189, 140], [2968, 163], [3049, 190], [3126, 150]], "atoms_Å": "Ta 0.000 0.000 0.000; C 0.038 -3.216 -2.015; C 0.314 -2.888 -0.556; N -0.604 -1.904 -0.001; C -1.880 -2.475 0.381; C -1.864 -3.184 1.728; H 0.156 -2.323 -2.630; H -0.976 -3.593 -2.159; H 0.732 -3.980 -2.376; H 0.285 -3.808 0.042; H 1.337 -2.516 -0.466; H -2.627 -1.680 0.397; H -2.213 -3.181 -0.392; H -1.622 -2.486 2.531; H -2.843 -3.621 1.938; H -1.131 -3.994 1.753; C 3.755 0.633 -1.781; C 2.588 -0.324 -1.598; N 1.293 0.326 -1.445; C 0.939 1.232 -2.537; C 0.701 0.533 -3.861; H 3.717 1.163 -2.733; H 4.692 0.073 -1.757; H 3.781 1.371 -0.978; H 2.561 -1.028 -2.440; H 2.760 -0.916 -0.701; H 0.028 1.763 -2.261; H 1.722 1.993 -2.644; H 0.454 1.263 -4.634; H -0.137 -0.161 -3.771; H 1.579 -0.023 -4.197; C -1.876 0.614 2.580; C -1.527 1.907 1.870; N -0.495 1.730 0.874; C 0.069 2.982 0.403; C -0.912 3.893 -0.321; H -2.627 0.792 3.351; H -0.997 0.169 3.051; H -2.305 -0.107 1.880; H -2.440 2.319 1.420; H -1.181 2.649 2.606; H 0.498 3.521 1.263; H 0.908 2.764 -0.263; H -1.709 4.233 0.340; H -1.374 3.372 -1.162; H -0.394 4.777 -0.699; C 1.985 1.193 3.153; C 2.274 0.580 1.793; N 1.375 -0.499 1.403; C 1.538 -1.691 2.209; C 2.893 -2.375 2.077; H 2.088 0.467 3.961; H 2.681 2.011 3.355; H 0.971 1.592 3.179; H 3.314 0.228 1.763; H 2.219 1.369 1.039; H 0.755 -2.389 1.926; H 1.368 -1.462 3.271; H 3.105 -2.630 1.036; H 3.711 -1.754 2.444; H 2.900 -3.300 2.657; S -2.176 0.479 -1.164; H -2.404 -0.663 -1.833"}}, {"species": "HNEt2", "name": "diethylamine", "formula": "C4H11N", "smiles": "CCNCC", "spin": "singlet"}], "run_times": ["search over shapes, conformers and spins, with the learned potential OrbMol-v2, 4 runs (3 to 76 atoms): 17 to 5,278 s each on 4 vCPUs (AMD EPYC, Intel Xeon).", "PBE0-D3(BJ) relaxations and vibrations, in the DFT code (76 atoms): 95 s on one H200.", "single points in four functionals, with PBE0's charges and bond orders, in the DFT code, 2 runs (76 to 79 atoms): 56 to 73 s each on one H200.", "PBE0-D3(BJ) relaxations and vibrations, in the DFT code, 2 runs (3 to 16 atoms): 8 to 40 s each on 4 vCPUs (AMD EPYC).", "single points in four functionals, with PBE0's charges and bond orders, in the DFT code, 2 runs (3 to 16 atoms): 10 to 66 s each on 4 vCPUs (AMD EPYC).", "PBE0-D3(BJ) relaxations and vibrations, in the DFT code (63 atoms): 1,225 s on 32 vCPUs (AMD EPYC).", "single points in four functionals, with PBE0's charges and bond orders, in the DFT code (63 atoms): 570 s on 32 vCPUs (AMD EPYC).", "PBE0 single points without and with spin–orbit coupling, in the DFT code, 3 runs (63 to 79 atoms): 55 to 75 s each on 32 vCPUs (AMD EPYC).", "PBE0 single points without and with spin–orbit coupling, in the DFT code, 2 runs (3 to 16 atoms): 3 to 6 s each on 4 vCPUs (AMD EPYC).", "search for the saddle point, with the learned potential OrbMol-v2 (79 atoms): 7,701 s on 4 vCPUs (AMD EPYC).", "PBE0-D3(BJ) saddle search and vibrations, in the DFT code (79 atoms): 75 s on one H200."]}